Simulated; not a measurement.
{"formula": "TiTe2", "space_group": "R-3m", "property": "Bader charges", "method": {"name": "r²SCAN+rVV10, with Bader's analysis of the density", "program": "our DFT code", "known_error": "In our tests on over 100 crystals, our DFT code's and VASP's mean charges of an element differed by 0.01 e in the median, and by about 0.3 e at most, in perchlorates, where our DFT code's match a calculation with all the electrons."}, "notes": ["A Bader charge is not an oxidation state: in a salt it's usually smaller, and in an alloy it also counts how the atoms share the space.", "Our own script averages the atoms' charges, and gives any maximum of the density on a bond between two like atoms of a non-metal or metalloid to those atoms.", "Electrons between the atoms, as in an electride, count as an atom's unless the density has a maximum there.", "The values leave out spin–orbit coupling."], "caution": "The crystal's structure or ground state is in some doubt; see the notes after the results.", "values": {"mean_charges_e": {"Ti": 1.49, "Te": -0.74}, "mean_basin_volumes_Å3": {"Ti": 10.9, "Te": 36.9}}, "structure": {"cell": {"a": 3.766, "c": 20.709}, "sites": [["Ti", "3a", 0, 0, 0], ["Te", "6c", 0, 0, 0.2507]], "relaxed_in": "r²SCAN+rVV10", "starting_structure": "a calculated one from the Alexandria database"}, "ground_state": {"method": "r²SCAN+rVV10", "program": "our DFT code", "energy_above_hull_meV_per_atom": 12, "magnetic_order": "none"}, "notes_on_the_results": {"notes": ["The remaining notes are on the crystal's structure and ground state.", "The crystal's relaxation began in space group C2/m with 3 atoms in the primitive cell, and ended within 0.03 Å of the higher symmetry of space group R-3m.", "The crystal lies 12 meV per atom above another structure of this formula, in space group P-3m1."]}, "run_times": {"this_property": ["Our DFT code, r²SCAN+rVV10 single point with Bader charges (3 atoms, 2,592 k-points): 13 s on 16 vCPUs (AMD EPYC)."]}}